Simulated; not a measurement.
{"formula": "PdCu14As", "space_group": "Amm2", "property": "relaxed structure and formation energy", "method": {"name": "r²SCAN", "program": "dft", "known_error": "On alloys and other crystals with few anions or none in our tests, it missed measured formation enthalpies by 0.05 eV per atom and volumes by 1.5% on average. Its competing phases and elements may have used any of our builds. Put on one zero, their energies agreed within 0.13 meV per atom in nine of ten, but about one magnetic run in fifty ended in another state."}, "notes": ["A learned potential took the relaxation's first steps, and DFT finished it. No distortion of lower symmetry was looked for, except any that an order of spins or orbitals brings, so the crystal may be unstable against one.", "The hull is built from a list of measured and predicted phases of these elements, in the same method. Most of those were relaxed by a learned potential and then loosely by DFT, which in a few left the potential's cell as it was.", "In our tests the cohesive energies of 22 transition metals missed by 0.4 eV per atom on average, and a compound carries its elements' errors in proportion.", "The states at the Fermi level are averaged over about 0.1 eV.", "A label such as Cu1 counts that element's sites, in the structure's order.", "The formation energy is relative to fcc Pd (ferromagnetic in r²SCAN, unlike the real metal; the moments lower that metal by about 10 meV per Pd atom), fcc Cu and black As (not its usual form).", "Our list of phases has no other structure of this formula, so none was compared."], "values": {"formation_energy_eV_per_atom": -0.002, "energy_above_hull_meV_per_atom": 43, "cohesive_energy_eV_per_atom": 3.85, "band_gap_eV": 0.0, "states_at_fermi_level_per_eV_per_atom": 0.36, "unenhanced_sommerfeld_coefficient_mJ_per_K2_per_mol_of_atoms": 0.84, "density_g_per_cm3": 9.27, "volume_Å3_per_atom": 12.0, "magnetic_order": "none", "dimensions_of_bonding": 3, "is_polar": true, "nearest_neighbours_Å": {"Cu–Cu": 2.5, "Pd–As": 2.55}, "neighbours": {"Pd": "2 As at 2.55 Å and 10 Cu (4 at 2.57, 2 at 2.62 and 4 at 2.65 Å)", "Cu1, Cu2 and Cu6": "12 Cu at 2.50 to 2.59 Å [anticuboctahedron]", "Cu3": "11 Cu (1 at 2.54, 6 at 2.55 and 4 at 2.60 Å) and 1 As at 2.58 Å", "Cu4": "11 Cu at 2.50 to 2.63 Å and 1 Pd at 2.62 Å [cuboctahedron]", "Cu5": "8 Cu at 2.54 to 2.63 Å, 2 As at 2.57 Å and 2 Pd at 2.57 Å", "Cu7": "10 Cu at 2.51 to 2.61 Å, 1 Pd at 2.65 Å and 1 As at 2.65 Å", "As": "2 Pd at 2.55 Å and 10 Cu (4 at 2.57, 2 at 2.58 and 4 at 2.65 Å) [AsPd₂Cu₁₀ anticuboctahedron]"}, "lowest_mixture_of_other_formulas": [{"formula": "Cu", "share_of_atoms": 0.875}, {"formula": "PdAs2", "space_group": "Pa-3", "share_of_atoms": 0.068, "formation_energy_eV_per_atom": -0.345, "structure_is_from": "the Materials Project"}, {"formula": "Pd7As3", "space_group": "R-3", "share_of_atoms": 0.057, "formation_energy_eV_per_atom": -0.376, "structure_is_by_analogy": true}], "energy_above_that_mixture_meV_per_atom": 43}, "structure": {"cell": {"a": 8.405, "b": 5.108, "c": 8.942}, "sites": [["Pd", "2a", 0, 0, 0], ["Cu", "2b", 0.5, 0, 0.1737], ["Cu", "2b", 0.5, 0, 0.6723], ["Cu", "4c", 0.2526, 0, 0.336], ["Cu", "4c", 0.2583, 0, 0.836], ["Cu", "4d", 0, 0.249, 0.7497], ["Cu", "4e", 0.5, 0.2481, 0.4222], ["Cu", "8f", 0.259, 0.2497, 0.0895], ["As", "2a", 0, 0, 0.4994]], "relaxed_in": "r²SCAN", "before_relaxation": {"source": "a calculated one from the Alexandria database", "space_group": "Amm2", "cell": {"a": 8.514, "b": 5.162, "c": 9.094}, "sites": [["Pd", "2a", 0, 0, 0], ["Cu", "2b", 0.5, 0, 0.175], ["Cu", "2b", 0.5, 0, 0.6734], ["Cu", "4c", 0.2533, 0, 0.3367], ["Cu", "4c", 0.2577, 0, 0.8364], ["Cu", "4d", 0, 0.2491, 0.7495], ["Cu", "4e", 0.5, 0.2485, 0.4234], ["Cu", "8f", 0.259, 0.2498, 0.0902], ["As", "2a", 0, 0, 0.4983]]}}, "notes_on_the_results": {"notes": ["The relaxed crystal is itself among the listed phases, one from Alexandria.", "No lower state came from starting with parallel spins."]}, "run_times": {"relaxation_and_ground_state": ["The learned potential PET-MAD, first guess at the structure, which DFT may not use (16 atoms): 11 s on 4 vCPUs (AMD EPYC).", "r²SCAN single point, 2 runs (16 atoms): 45 s (48 k-points, spin-polarised) and 45 s (180 k-points, light settings) on 4 vCPUs (Intel Xeon).", "r²SCAN single point, 3 runs (16 atoms): from 20 s (180 k-points, spin-polarised, light settings) to 69 s (1,080 k-points) on 16 vCPUs (Intel Xeon), summing to 1.9 min.", "r²SCAN relaxation, 2 runs (16 atoms, 4 steps): 41 s (240 k-points) and 2.3 min (1,080 k-points) on 16 vCPUs (Intel Xeon).", "r²SCAN single point with band energies (16 atoms, 256 k-points, bands at 222 k-points): 69 s on 16 vCPUs (Intel Xeon).", "Together these used 1.7 vCPU-hours."]}}